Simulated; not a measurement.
{"formula": "Au2ZnSb", "space_group": "R-3m", "property": "optical response and colour of a metal", "method": {"name": "r²SCAN", "program": "dft", "known_error": "In our tests on 21 metals, its reflectance near 633 nm missed the measured one by 4 percentage points in the median, but by 19 to 28 in copper, TiN and AuAl₂, and in an earlier test by 38 in VN."}, "notes": ["The spectrum is that of independent particles, without local fields or spin–orbit coupling. The free electrons' damping isn't calculated, but taken as 0.1 eV. The transitions between bands are smeared by 0.1 eV, and their lifetimes, which would smooth peaks and dips, are left out.", "A reflectance is a flat surface's at normal incidence, and the colour is that of its mirror reflection in daylight. They and ε are means over polarisations. The film is free-standing and has that mean ε, and the sunlight is AM1.5G. The sphere is far smaller than the wavelength, and a value for a range is a mean over photon energy.", "r²SCAN puts the filled d bands of Au too high, so any transitions from them begin too low, in a true metal by some tenths of an eV.", "The lowest plasmon is taken as the first energy at which ε₁ rises through zero with an ε₂ under 2, or under 5 if that zero is sharp. The strongest peak of energy loss can lie far higher. Over 8 eV ε₁ often grazes zero, so the plasmon can be many eV wide, and another zero could have counted. Its energy hasn't been tested against measurement."], "values": {"unscreened_plasma_energy_of_free_electrons_eV": 8.12, "least_unscreened_plasma_energy_over_polarisations_eV": 7.62, "polarisation_of_plasmon_and_onset": "along c", "lowest_plasmon_eV": 9.44, "interband_onset_eV": null, "reflectance_percent": {"450 nm": 78, "550 nm": 79, "633 nm": 78, "650 nm": 78}, "permittivity_at_633_nm": {"ε1": -25, "ε2": 22}, "interband_ε2": {"0.5 eV": 65, "0.75 eV": 53, "1 eV": 48, "1.25 eV": 40, "1.5 eV": 30, "2 eV": 20, "3 eV": 6.6, "5 eV": 4.8}, "plasmonic_quality_−ε1/ε2_at_633_nm": 1.1, "colour_CIELAB": {"L*": 91, "a*": 0, "b*": 1, "C*": 1}, "sunlight_absorbed_by_an_opaque_piece_percent": 19, "daylight_through_a_10_nm_film_percent": 18, "width_of_hyperbolic_range_eV": 0.0, "absorption_of_a_small_sphere_in_water_um2_per_um3": {"400 to 700 nm": 11, "700 to 1350 nm": 2.1}, "mean_interband_ε2_from_800_to_2500_nm": 46}, "structure": {"cell": {"a": 4.158, "c": 16.152}, "sites": [["Au", "6c", 0, 0, 0.267], ["Zn", "3a", 0, 0, 0], ["Sb", "3b", 0, 0, 0.5]], "relaxed_in": "r²SCAN", "starting_structure": "a calculated one from the Alexandria database"}, "ground_state": {"method": "r²SCAN", "program": "dft", "energy_above_hull_meV_per_atom": 117, "magnetic_order": "none"}, "notes_on_the_results": {"notes": ["The free electrons' plasma energy is 8.12 eV (7.6 across c and 9.0 along c). The plasmon is given for light polarised along c, where the crystal conducts best. With the transitions between bands, the lowest plasmon lies at 9.44 eV, where that polarisation's ε₁ rises through zero and ε₂, with the free electrons' part, is 1.6.", "For light polarised along c, the ε₂ of the transitions between bands is already over 1 at 0.3 eV, the lowest energy that is looked at, so no onset is given. A clear window, in which it stays under 1 just above the plasmon, is looked for only where the plasmon lies under 5 eV.", "At 633 nm, depending on the polarisation, it reflects 76% across c and 83% along c, a contrast of 7 points.", "The absorption of a small sphere of it in water has no strong, clear peak between 0.5 and 5 eV, but rises to 112 μm² per μm³ by 5 eV. The sphere's plasmon needs ε₁ near −3.5 and a small ε₂."]}, "run_times": {"this_property": ["r²SCAN single point with independent-particle optics (4 atoms, 864 k-points, 58 bands, k·p interpolation between the k-points): 49 s on 4 vCPUs (Intel Xeon)."]}}